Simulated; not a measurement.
{"formula": "Sr2Sn3O8", "space_group": "P6_3mc", "property": "band gap", "method": {"name": "HSE06, without phonons or spin–orbit coupling, but for the values that name the coupling", "program": "dft", "known_error": "In our tests on 31 oxides and halides of Zn, Cd, Ga, In, Ge, Sn or Sb, HSE06's gap was nearly always narrower than the measured one, by 0.55 eV on average."}, "notes": ["HSE06's band edges were sought on its k-mesh, at points where the ground state's bands lie at or near their edges, and where its own levels pointed to a narrower gap. So a place that symmetry doesn't fix is usually taken from those bands, and is only rough.", "The change that spin–orbit coupling makes to the gap is from HSE06 made self-consistent with it.", "Coordinates of k are in the reciprocal axes of the conventional cell."], "caution": "The crystal's structure or ground state is in some doubt; see the notes after the results.", "values": {"band_gap_eV": 3.65, "gap_type": "indirect", "valence_top_at": "near k = (0.25, 0.25, 0)", "conduction_bottom_at": "Γ", "least_direct_gap_eV": 3.75, "least_direct_gap_at": "Γ", "band_gap_with_spin_orbit_eV": 3.65, "least_direct_gap_with_spin_orbit_eV": 3.75}, "structure": {"cell": {"a": 6.429, "c": 11.265}, "sites": [["Sr", "2b", "1/3", "2/3", 0], ["Sr", "2b", "1/3", "2/3", 0.3971], ["Sn", "6c", 0.1644, 0.8356, 0.6816], ["O", "2a", 0, 0, 0.083], ["O", "2b", "1/3", "2/3", 0.7815], ["O", "6c", 0.1568, 0.8432, 0.2706], ["O", "6c", 0.4758, 0.5242, 0.5818]], "relaxed_in": "r²SCAN", "starting_structure": "a calculated one from the Alexandria database"}, "ground_state": {"method": "r²SCAN", "program": "dft", "energy_above_hull_meV_per_atom": 126, "band_gap_eV": 2.57, "band_gap_with_spin_orbit_eV": 2.57, "magnetic_order": "none"}, "notes_on_the_results": {"notes": ["The remaining notes are on the crystal's structure and ground state.", "Another structure of this formula, one built by analogy in space group C2/m, lies 106 meV per atom below the crystal."]}, "run_times": {"this_property": ["HSE06 single point with band energies, 2 runs (26 atoms): 35 s (32 k-points, bands at 3 k-points) and 38 s (18 k-points, bands at 2 k-points) on 16 vCPUs.", "HSE06+SOC single point with band energies (26 atoms, 18 k-points, bands at 2 k-points): 2.2 min on 32 vCPUs (AMD EPYC).", "Together these used 90 vCPU-minutes."]}}